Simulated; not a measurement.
{"material": "amorphous Zr₀.₇Al₀.₃O₁.₈₅ on GaN", "family": "amorphous insulators on GaN and silicon carbide", "design": {"channel": "GaN", "host": "Zr", "guest": "Al", "share": 0.3, "nitrogen": 0}, "what": "one cell of amorphous Zr₀.₇Al₀.₃O₁.₈₅", "formula": "Al12Zr28O74", "method": "Quenched from the melt with the learned potential PET-MAD, which also gave the vibrations, and relaxed with its cell in r²SCAN (our DFT code). The gap with vibrations is from one snapshot, so its difference from the gap at rest is noisy. A gap is at Γ. It passes over one filled level for every 20 anions, and up to as many empty ones that are spread over fewer than ten atoms. The optical permittivity is from r²SCAN in VASP.", "check_against_measurements": {"summary": "Barriers for holes were compared with 18 photoemission values from three groups, mostly of simple oxides on GaN. A change of insulator within one group's values was 0.63 eV off, against 1.03 eV for predicting no change, but among the metal oxides alone it was hardly better than predicting no change. Barriers for electrons failed the same check (1.6 eV off, no better than no change), and oxynitrides, the interface's own dipole and the other properties are unchecked.", "properties": {"barrier for holes": {"bar": "missed, with an error in a change of 0.63 eV, where 0.5 was allowed and predicting no change gives 1.03", "least_change_taken_as_resolved": "0.65 eV"}}, "failed": {"barrier for electrons": "an error in a change of 1.63 eV, against a bar of 0.50 and 1.60 for predicting no change"}}, "caveats": ["The hybrid's gaps of these glasses can miss those of real films by about 2 eV either way. Silica's is 9.9 eV against a measured 8.9 (Afanas'ev and Stesmans, 2000), and MgO's barriers on GaN are 2.3 eV for holes and 0.1 for electrons, against a measured 1.2 and 2.8 (Supardan and colleagues, 2019)."], "caution": "Some of these results are doubtful; see the notes after them.", "quench_ps": 14.4, "partly_crystallised": false, "density_g_cm3": 4.758, "optical_permittivity_zz": 4.058, "gap_ev": {"r2scan": 4.381, "hse06": 5.493, "dielectric_dependent_pbe0": 6.23, "dielectric_dependent_pbe0_with_vibrations": 6.009}, "cations": {"Al": {"anions_around": 4.583, "median_bond_angstrom": 1.827}, "Zr": {"anions_around": 6.571, "median_bond_angstrom": 2.141}}, "largest_force_left_ev_angstrom": 0.027, "structure_from_learned_potential": {"lattice_angstrom": [[11.242, 0.0, 0.0], [0.0, 11.242, 0.0], [0.0, 0.0, 11.242]], "sites_fractional": [["O", 0.3654, 0.2326, 0.9736], ["O", 0.2834, 0.1307, 0.2657], ["O", 0.617, 0.4524, 0.3045], ["Zr", 0.1481, 0.0515, 0.779], ["O", 0.7635, 0.0676, 0.9574], ["Zr", 0.3213, 0.4185, 0.0396], ["Zr", 0.6597, 0.8645, 0.4884], ["O", 0.1748, 0.2418, 0.4357], ["Zr", 0.5563, 0.3254, 0.1955], ["O", 0.5808, 0.9161, 0.018], ["O", 0.3264, 0.9178, 0.3233], ["O", 0.5726, 0.1323, 0.8792], ["O", 0.324, 0.0706, 0.7603], ["O", 0.7842, 0.8468, 0.8634], ["O", 0.175, 0.7631, 0.1902], ["Zr", 0.7259, 0.2426, 0.9019], ["Al", 0.838, 0.356, 0.6272], ["Zr", 0.0806, 0.835, 0.5723], ["O", 0.9174, 0.2256, 0.0127], ["Zr", 0.1831, 0.0449, 0.4104], ["O", 0.7104, 0.7288, 0.1588], ["Al", 0.3111, 0.768, 0.2711], ["Al", 0.1653, 0.8765, 0.0802], ["Zr", 0.3376, 0.2959, 0.3851], ["O", 0.0755, 0.8918, 0.4016], ["O", 0.9137, 0.8974, 0.6186], ["O", 0.3519, 0.1086, 0.4754], ["O", 0.698, 0.2397, 0.106], ["Zr", 0.643, 0.9698, 0.8412], ["O", 0.3293, 0.6727, 0.3858], ["O", 0.0039, 0.0975, 0.3615], ["O", 0.9616, 0.445, 0.0819], ["Al", 0.8341, 0.7989, 0.7194], ["O", 0.3027, 0.3104, 0.6902], ["O", 0.2492, 0.9247, 0.5559], ["O", 0.1726, 0.2974, 0.0827], ["Zr", 0.1257, 0.2793, 0.6027], ["O", 0.5991, 0.3448, 0.8289], ["Al", 0.0064, 0.5548, 0.698], ["O", 0.5065, 0.1639, 0.6539], ["O", 0.9556, 0.4521, 0.8262], ["Al", 0.8856, 0.5156, 0.9539], ["O", 0.3638, 0.6223, 0.6555], ["O", 0.1479, 0.6116, 0.7621], ["O", 0.9478, 0.263, 0.5643], ["Zr", 0.603, 0.5139, 0.911], ["Zr", 0.2618, 0.1366, 0.0853], ["Al", 0.8507, 0.3294, 0.1217], ["Al", 0.3857, 0.589, 0.4966], ["O", 0.1944, 0.4358, 0.9014], ["O", 0.7007, 0.3609, 0.5433], ["O", 0.828, 0.6017, 0.3897], ["Zr", 0.2759, 0.4839, 0.7398], ["O", 0.5611, 0.0207, 0.4739], ["Zr", 0.0718, 0.5941, 0.1756], ["Zr", 0.9489, 0.0387, 0.9918], ["O", 0.8044, 0.079, 0.2555], ["O", 0.1154, 0.4497, 0.6286], ["O", 0.247, 0.7718, 0.9606], ["O", 0.4097, 0.4446, 0.8596], ["O", 0.8919, 0.4989, 0.5881], ["O", 0.9522, 0.0438, 0.8119], ["O", 0.9873, 0.6446, 0.9936], ["O", 0.5144, 0.4403, 0.0646], ["Zr", 0.6747, 0.5201, 0.45], ["Al", 0.9667, 0.5634, 0.4557], ["O", 0.5212, 0.2372, 0.3797], ["O", 0.0419, 0.6663, 0.5463], ["O", 0.4366, 0.7579, 0.162], ["O", 0.0927, 0.2339, 0.7761], ["O", 0.9318, 0.7368, 0.2067], ["Zr", 0.8882, 0.088, 0.644], ["O", 0.8048, 0.2423, 0.7355], ["Al", 0.7967, 0.7234, 0.2961], ["O", 0.1264, 0.1077, 0.9556], ["Zr", 0.8428, 0.7616, 0.0288], ["O", 0.7154, 0.0153, 0.6774], ["O", 0.0833, 0.0757, 0.6029], ["Zr", 0.6217, 0.191, 0.527], ["O", 0.0268, 0.8677, 0.9824], ["O", 0.9399, 0.6928, 0.7575], ["O", 0.053, 0.5293, 0.3331], ["O", 0.7871, 0.1323, 0.4836], ["O", 0.8583, 0.3151, 0.2764], ["Zr", 0.0674, 0.3168, 0.9352], ["O", 0.495, 0.6723, 0.9014], ["O", 0.1283, 0.8719, 0.751], ["Zr", 0.4065, 0.9916, 0.6121], ["O", 0.5119, 0.1316, 0.1701], ["Zr", 0.9424, 0.9457, 0.2745], ["O", 0.3743, 0.3445, 0.2158], ["O", 0.4899, 0.8781, 0.7951], ["O", 0.8161, 0.8585, 0.38], ["O", 0.2303, 0.5419, 0.1212], ["O", 0.7048, 0.7669, 0.6341], ["Zr", 0.4394, 0.2501, 0.807], ["Zr", 0.5278, 0.6986, 0.7029], ["Zr", 0.0981, 0.7368, 0.8688], ["Al", 0.5783, 0.7796, 0.2243], ["O", 0.0781, 0.9967, 0.1537], ["Al", 0.8725, 0.1849, 0.3556], ["O", 0.6332, 0.7255, 0.3662], ["O", 0.5404, 0.5921, 0.5296], ["O", 0.3506, 0.4377, 0.4795], ["O", 0.5914, 0.9326, 0.2612], ["O", 0.3037, 0.9606, 0.0553], ["O", 0.8402, 0.9308, 0.1067], ["Zr", 0.4264, 0.8204, 0.9799], ["Zr", 0.6755, 0.0481, 0.1284], ["O", 0.4945, 0.8329, 0.5684], ["O", 0.7647, 0.4045, 0.9831], ["Zr", 0.4526, 0.0435, 0.3182], ["O", 0.6334, 0.5669, 0.7463], ["O", 0.761, 0.6175, 0.9553]]}, "structure_after_r2scan": {"lattice_angstrom": [[11.11, -0.118, -0.138], [-0.118, 11.509, -0.1], [-0.138, -0.1, 11.09]], "sites_fractional": [["O", 0.3744, 0.2433, 0.9708], ["O", 0.2832, 0.1293, 0.2697], ["O", 0.6332, 0.4373, 0.3303], ["Zr", 0.1499, 0.053, 0.7834], ["O", 0.7633, 0.0672, 0.9581], ["Zr", 0.3297, 0.4216, 0.0466], ["Zr", 0.6561, 0.867, 0.4856], ["O", 0.1752, 0.2386, 0.4411], ["Zr", 0.5652, 0.3298, 0.2044], ["O", 0.5791, 0.9172, 0.0148], ["O", 0.3259, 0.9166, 0.3245], ["O", 0.5704, 0.1292, 0.8811], ["O", 0.3267, 0.0771, 0.7624], ["O", 0.7811, 0.8456, 0.8606], ["O", 0.1727, 0.7641, 0.1864], ["Zr", 0.7211, 0.2401, 0.9077], ["Al", 0.8486, 0.3659, 0.6606], ["Zr", 0.0771, 0.833, 0.57], ["O", 0.9205, 0.2191, 0.019], ["Zr", 0.1797, 0.0458, 0.4156], ["O", 0.7005, 0.7321, 0.1504], ["Al", 0.3107, 0.769, 0.2711], ["Al", 0.1636, 0.8804, 0.0829], ["Zr", 0.3388, 0.2898, 0.3873], ["O", 0.071, 0.8927, 0.4017], ["O", 0.9137, 0.9014, 0.6152], ["O", 0.3514, 0.1066, 0.4803], ["O", 0.6953, 0.2381, 0.1089], ["Zr", 0.6426, 0.9707, 0.839], ["O", 0.3254, 0.6728, 0.3835], ["O", 0.0009, 0.0962, 0.3669], ["O", 0.9775, 0.437, 0.0641], ["Al", 0.8329, 0.8058, 0.7143], ["O", 0.3064, 0.3192, 0.6896], ["O", 0.2459, 0.9259, 0.5584], ["O", 0.19, 0.2899, 0.0946], ["Zr", 0.1264, 0.2808, 0.6086], ["O", 0.5957, 0.3441, 0.8314], ["Al", 0.0041, 0.5628, 0.6796], ["O", 0.5103, 0.1607, 0.6555], ["O", 0.9197, 0.4574, 0.7898], ["Al", 0.886, 0.5101, 0.9414], ["O", 0.3627, 0.6164, 0.6519], ["O", 0.1428, 0.609, 0.7671], ["O", 0.9465, 0.2678, 0.5852], ["Zr", 0.599, 0.5142, 0.9081], ["Zr", 0.2924, 0.1371, 0.0876], ["Al", 0.8597, 0.3302, 0.1191], ["Al", 0.3845, 0.5852, 0.4893], ["O", 0.191, 0.429, 0.9068], ["O", 0.7014, 0.3589, 0.5731], ["O", 0.8183, 0.6066, 0.3858], ["Zr", 0.2725, 0.4877, 0.7476], ["O", 0.5607, 0.0203, 0.4773], ["Zr", 0.0766, 0.5982, 0.1641], ["Zr", 0.9486, 0.0342, 0.9969], ["O", 0.8021, 0.0802, 0.2526], ["O", 0.1138, 0.4498, 0.6288], ["O", 0.245, 0.7742, 0.9588], ["O", 0.4097, 0.4589, 0.8706], ["O", 0.8864, 0.497, 0.567], ["O", 0.9558, 0.0416, 0.815], ["O", 0.9863, 0.6399, 0.9846], ["O", 0.5255, 0.4462, 0.0758], ["Zr", 0.6885, 0.5142, 0.4801], ["Al", 0.9618, 0.5651, 0.4395], ["O", 0.524, 0.2309, 0.3815], ["O", 0.0427, 0.6625, 0.5384], ["O", 0.4298, 0.7631, 0.1561], ["O", 0.1015, 0.2309, 0.7845], ["O", 0.924, 0.7304, 0.2008], ["Zr", 0.8895, 0.0923, 0.6469], ["O", 0.8041, 0.2322, 0.7471], ["Al", 0.7863, 0.7227, 0.2922], ["O", 0.1335, 0.1059, 0.9654], ["Zr", 0.8392, 0.7578, 0.0277], ["O", 0.7161, 0.0103, 0.6754], ["O", 0.0844, 0.0811, 0.6054], ["Zr", 0.6272, 0.1949, 0.5323], ["O", 0.0231, 0.8643, 0.982], ["O", 0.94, 0.7004, 0.7426], ["O", 0.0466, 0.5312, 0.3174], ["O", 0.7893, 0.1374, 0.4828], ["O", 0.8704, 0.3132, 0.2744], ["Zr", 0.0803, 0.2997, 0.9546], ["O", 0.5, 0.6787, 0.8942], ["O", 0.1293, 0.8748, 0.7503], ["Zr", 0.4089, 0.9891, 0.6141], ["O", 0.4972, 0.1278, 0.1626], ["Zr", 0.9347, 0.9466, 0.2763], ["O", 0.3826, 0.34, 0.2177], ["O", 0.4836, 0.8824, 0.7906], ["O", 0.8138, 0.8566, 0.3771], ["O", 0.2389, 0.5438, 0.1248], ["O", 0.7041, 0.7636, 0.6276], ["Zr", 0.4381, 0.2475, 0.8023], ["Zr", 0.529, 0.6973, 0.6971], ["Zr", 0.0929, 0.7414, 0.8635], ["Al", 0.5738, 0.7896, 0.2174], ["O", 0.0723, 0.9895, 0.1587], ["Al", 0.874, 0.1854, 0.3529], ["O", 0.6228, 0.7383, 0.3596], ["O", 0.5418, 0.5945, 0.5234], ["O", 0.3503, 0.437, 0.4689], ["O", 0.5888, 0.9395, 0.2569], ["O", 0.3029, 0.9626, 0.0556], ["O", 0.8348, 0.9277, 0.1051], ["Zr", 0.424, 0.8196, 0.9718], ["Zr", 0.6684, 0.0499, 0.1251], ["O", 0.4923, 0.8327, 0.5669], ["O", 0.7711, 0.4007, 0.9876], ["Zr", 0.4504, 0.043, 0.321], ["O", 0.6308, 0.5634, 0.7408], ["O", 0.7617, 0.6106, 0.9521]]}, "notes_on_the_results": {"known_limit": "Against 12 measured cases on GaN and SiC, ten of this method's conduction edges were within about 0.8 eV, as often high as low. MgO's was about 3 eV too low, and that of an oxide of Al and Ti 1.5 eV too high. So a change in the barrier for electrons between insulators was no better than predicting none. "}, "run_times": ["r²SCAN and HSE06 on the channel's crystal in our DFT code (4 atoms): 11 s on 16 vCPUs (Intel Xeon).", "melt, quench and vibrations of the glass with PET-MAD, 6 runs (114 atoms): 1,701 to 1,749 s each on 4 vCPUs (AMD EPYC).", "r²SCAN relaxation of the glass in our DFT code, 6 runs (114 atoms): 88 to 669 s each on 16 vCPUs (AMD EPYC).", "levels of the glass in our DFT code, once with HSE06 and twice with dielectric-dependent PBE0, 6 runs (114 atoms): 209 to 320 s each on 16 vCPUs (AMD EPYC).", "melt and quench of the insulator on the channel with PET-MAD, 10 runs (291 atoms): 603 to 2,010 s each on 16 vCPUs (AMD EPYC, Intel Xeon).", "r²SCAN relaxation of the stack in our DFT code, 10 runs (381 atoms): 273 to 712 s each on 16 vCPUs (AMD EPYC)."]}